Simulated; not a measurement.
{"formula": "LiCl", "space_group": "Fm-3m", "property": "the electronic and static permittivities, Born charges and optical vibrations at Γ", "method": {"name": "the dielectric response, starting from the crystal as relaxed in RPBE", "program": "our DFT code", "run_in": "RPBE", "as_run": ["Our DFT code calculated the response to a field and the vibrations at Γ by perturbation theory in RPBE, for the relaxed crystal."], "by_quantity": ["birefringence: RPBE, of the electrons alone, at long wavelengths; in size", "refractive index: RPBE, of the electrons alone, at long wavelengths"], "in_general": "Perturbation theory gives the electronic permittivity and, except in most magnets, the Born charges. Where it can't take the ground state's functional, another stands in. Harmonic vibrations give the ions' part. Against measurements, r²SCAN's electronic permittivity was typically 5% off (HSE06's 2%), at worst 31% high or 66% low, and the top frequency 3%. Across 120 crystals, r²SCAN's static permittivity was typically 4% off below 20, and 21% above. Our DFT code gives the electrons' response and force constants. A repeat uses VASP. Our own scripts take slopes where runs give only forces or Berry phases, impose symmetry and sum rules, find the modes, and apply Gonze and Lee's formulas."}, "notes": ["Our DFT code calculated the response to a field and the vibrations at Γ by perturbation theory in RPBE, for the relaxed crystal."], "structure": {"cell": {"a": 5.259}, "sites": [["Li", "4a", 0, 0, 0], ["Cl", "4b", 0.5, 0.5, 0.5]], "relaxed_in": "RPBE", "starting_structure": "a measured one from the Crystallography Open Database"}, "values": {"electronic_permittivity": 2.81, "static_permittivity": 22.8, "refractive_index": 1.678, "birefringence": 0, "lowest_optical_vibration_at_Γ_in_cm⁻¹": 130, "highest_vibration_at_Γ_without_the_longitudinal_shift_in_cm⁻¹": 130, "highest_vibration_at_Γ_with_the_longitudinal_shift_in_cm⁻¹": 368}, "notes_on_the_results": {"notes": ["Electronic permittivity ε∞, with the ions held: 2.81. Well below the gap and above the vibrations, the mean gives a refractive index of 1.678.", "Born charges in e, as means over directions: Li +1.20, Cl −1.20.", "Static permittivity, with the ions free and the cell held: 22.8. The ions' part comes from the vibration at 130 cm⁻¹, whose kinetic energy is 84% Li and 16% Cl.", "Optical vibrations at Γ, without the longitudinal shift, in cm⁻¹: 130* (×3). Those marked * are infrared-active. With the field that a long polar wave brings, the highest frequency in any direction is 368 cm⁻¹."]}, "run_times": {"this_calculation": ["Our DFT code, RPBE DFPT Γ-point phonons, permittivity and Born charges with their ground state (2 atoms, 6×6×6 k-mesh, 6×6×6 k-mesh for the field's response in a reduced basis): 12 s on 4 vCPUs (Intel Xeon)."]}}